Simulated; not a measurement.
{"formula": "Ca5Ga6O14", "space_group": "Cmc2_1", "property": "lattice thermal conductivity", "of": {"temperature_K": 600}, "method": {"name": "the phonons' Boltzmann equation with three-phonon, four-phonon and isotope scattering, and wave-like tunnelling between branches, on forces from r²SCAN", "program": "The DFT code, phono3py 4.13 and FourPhonon 1.3, with our own scripts for the force constants", "known_error": "In our test of r²SCAN near 300 K on 7 crystals with such strongly damped phonons, it was typically a factor of 1.4 from the measured value, and mostly too low."}, "notes": ["The crystal is taken as perfectly ordered, and any mixing of its elements on one kind of site, as in a solid solution, would usually lower the conductivity, and greatly if their masses differ widely.", "The conductivity is a mean over directions, for the perfect lattice as it is at 0 K, whether or not that survives to this temperature.", "The force constants were fitted to the forces in 70 randomly displaced supercells, with Born charges found by perturbation theory with r²SCAN.", "The strongest bonds set the cubic forces' share, which says little of a loosely held atom.", "The carriers' medians are weighted by the heat that each mode carries, and that of the free path needn't be the product of the other two. These medians follow whichever modes still carry the heat, so more scattering can raise them.", "Branches are counted from the lowest at each wavevector.", "The phonons' mesh has 90 wavevectors, and a listed mode's share of the heat is that of all its equivalent wavevectors together. The modes nearest Γ also stand for the longer waves that the mesh misses, so their shares, and those of the lowest frequencies, depend on the mesh. The four-phonon rates are sampled at random, so the lifetime and share of a mode that is scattered mostly that way can be far off.", "Tunnelling between branches is in the conductivity, and is left out of the shares of the heat and of the medians.", "The grains' walls are taken to scatter every phonon. The values by axis within one grain have the bulk crystal's tunnelling.", "An element's sites are numbered in the order in which the structure lists them.", "Wavevectors q are in the reciprocal axes of the conventional cell.", "The remaining notes are on the crystal's structure and ground state.", "The gap in r²SCAN is typically 20 to 30% too narrow, by our tests."], "caution": "Some of these results are doubtful; see the notes after them.", "values": {"conductivity_W_per_m_K": 1.6, "conductivity_by_axis_W_per_m_K": {"a": 1.6, "b": 1.5, "c": 1.6}, "isotopically_pure_conductivity_W_per_m_K": 1.6, "conductivity_in_100_nm_grains_W_per_m_K": 1.5, "conductivity_by_axis_within_one_100_nm_grain_W_per_m_K": {"a": 1.5, "b": 1.4, "c": 1.4}, "frequency_below_which_heat_is_carried_in_100_nm_grains_cm-1": {"50%": 55, "90%": 281}, "percent_of_heat_by_the_lowest_three_branches_in_100_nm_grains": 62, "lattice_thermal_diffusivity_mm2_per_s": 0.55, "isochoric_heat_capacity_MJ_per_m3_K": 2.83, "heat_carriers": {"median_free_path_nm": 12, "median_speed_km_per_s": 3.0, "median_lifetime_ps": 3.0, "percent_of_heat_capacity_that_carries_half_the_heat": 0.32}, "frequency_below_which_heat_is_carried_cm-1": {"50%": 48, "90%": 222}, "percent_of_heat_by_frequency_cm-1": {"0 to 50": 51, "50 to 100": 29, "100 to 150": 6, "150 to 200": 4, "200 to 250": 1, "250 to 300": 1, "300 to 350": 1, "350 to 400": 1, "400 to 450": 1, "over 450": 4}, "percent_of_heat_by_branch": {"1": 16, "2": 31, "3": 20, "4": 5, "5": 3, "6": 1, "7 to 150": 24}, "modes_that_carry_the_most_heat": [{"branch": 3, "at": "q = (0, 0, 1/5)", "equivalent_wavevectors": 2, "frequency_cm-1": 42, "speed_km_per_s": 6.4, "lifetime_ps": 11, "percent_of_heat": 10.5}, {"branch": 2, "at": "q = (1/3, 0, 1/5)", "equivalent_wavevectors": 4, "frequency_cm-1": 39, "speed_km_per_s": 3.7, "lifetime_ps": 7.6, "percent_of_heat": 7.0}, {"branch": 2, "at": "q = (0, 1/3, 1/5)", "equivalent_wavevectors": 4, "frequency_cm-1": 43, "speed_km_per_s": 3.5, "lifetime_ps": 7.5, "percent_of_heat": 6.4}, {"branch": 3, "at": "q = (1/3, 0, 0)", "equivalent_wavevectors": 2, "frequency_cm-1": 62, "speed_km_per_s": 5.8, "lifetime_ps": 3.1, "percent_of_heat": 4.7}, {"branch": 2, "at": "q = (0, 0, 1/5)", "equivalent_wavevectors": 2, "frequency_cm-1": 21, "speed_km_per_s": 3.3, "lifetime_ps": 14, "percent_of_heat": 3.5}, {"branch": 4, "at": "q = (0, 1/3, 0)", "equivalent_wavevectors": 2, "frequency_cm-1": 64, "speed_km_per_s": 5.9, "lifetime_ps": 2.1, "percent_of_heat": 3.3}, {"branch": 1, "at": "q = (1/3, 1/3, 1/5)", "equivalent_wavevectors": 8, "frequency_cm-1": 48, "speed_km_per_s": 3.0, "lifetime_ps": 2.7, "percent_of_heat": 3.0}, {"branch": 2, "at": "q = (0, 1/3, 0)", "equivalent_wavevectors": 2, "frequency_cm-1": 34, "speed_km_per_s": 3.4, "lifetime_ps": 5.5, "percent_of_heat": 2.9}], "heat_capacity_weighted_anharmonic_linewidth_percent_of_frequency": 6.6, "cubic_forces_at_classical_thermal_displacements_percent_of_harmonic": 24, "four_phonon_percent_of_heat_carrying_phonons_scattering": 20, "tunnelling_percent_of_conductivity": 58}, "structure": {"cell": {"a": 11.49, "b": 11.269, "c": 10.473}, "sites": [["Ca", "4a", 0, 0.0268, 0], ["Ca", "8b", 0.1427, 0.316, 0.0452], ["Ca", "8b", 0.1586, 0.3999, 0.4974], ["Ga", "4a", 0, 0.1997, 0.3049], ["Ga", "4a", 0, 0.4997, 0.2799], ["Ga", "8b", 0.1437, 0.1453, 0.7371], ["Ga", "8b", 0.244, 0.097, 0.2687], ["O", "4a", 0, 0.1129, 0.6723], ["O", "4a", 0, 0.2005, 0.1314], ["O", "4a", 0, 0.3534, 0.3672], ["O", "4a", 0, 0.4884, 0.1082], ["O", "8b", 0.1253, 0.1245, 0.3794], ["O", "8b", 0.1263, 0.4342, 0.8665], ["O", "8b", 0.1608, 0.1494, 0.9096], ["O", "8b", 0.2138, 0.2781, 0.6626], ["O", "8b", 0.2346, 0.028, 0.654]], "relaxed_in": "r²SCAN", "starting_structure": "a calculated one from the Materials Project"}, "ground_state": {"method": "r²SCAN", "program": "dft", "energy_above_hull_meV_per_atom": 2, "magnetic_order": "none"}, "notes_on_the_results": {"notes": ["The conductivity would be 14% higher without four-phonon scattering, and unchanged in the relaxation-time approximation.", "Our own correction for the longest sound waves, which phono3py's mesh samples poorly, gives 8% of the conductivity.", "Tunnelling isn't calculated again for the mean values without four-phonon scattering, with one isotope of each element and in grains, but is held at 0.91 W/(m K).", "By the fitted force constants, the lowest optical mode at Γ is 59 cm⁻¹, moving the atoms mostly along a, with 57% of its kinetic energy on Ga (23% on Ga4 and 16% on Ga1), 27% on O and 16% on Ca (12% on Ca2); and the lowest mode of the waves that double the cell, at q = (0, 0, 1/2), is 36 cm⁻¹, moving the atoms mostly along a, with 50% of its kinetic energy on Ga (18% on Ga4 and 14% on Ga3), 27% on O and 24% on Ca (11% on Ca2). Under 40 cm⁻¹ the fit can be off by tens of cm⁻¹, and can hide a weak instability.", "At 600 K its phonons are strongly damped. Heat then also shifts their frequencies, which is left out, and can change the value by a third or more.", "A separate calculation of its harmonic spectrum, by frozen waves, found no imaginary mode at its own wavevectors."]}, "run_times": {"this_property": ["Drawing of randomly displaced supercells: 6 s on 4 vCPUs (AMD EPYC).", "r²SCAN single point, 25 runs: from 28 s (150 atoms, 2 k-points) to 9.1 min (250 atoms, 2 k-points) on 4 vCPUs, summing to 50 min.", "r²SCAN single point, 45 runs: from 16 s (150 atoms, 2 k-points) to 2.2 min (250 atoms, 2 k-points) on 16 vCPUs, summing to 31 min.", "r²SCAN single point, 4 runs: from 3 s (150 atoms, 4 k-points) to 3 s (250 atoms, 2 k-points) on one H100 GPU, summing to 12 s.", "r²SCAN DFPT permittivity and Born charges with their ground state (50 atoms, 16 k-points, further k-points of its own for the field's response): 72 s on 16 vCPUs (AMD EPYC).", "phono3py and FourPhonon, phonon Boltzmann transport with three-phonon scattering and randomly sampled four-phonon processes, after a fit of force constants to given forces (50 atoms, 90 three-phonon q-points): 18 min on 16 vCPUs (AMD EPYC).", "Together these used 17 vCPU-hours and 12 s of an H100."]}}